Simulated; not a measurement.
{"formula": "CuPF6", "space_group": "Fm-3m", "property": "infrared spectrum", "method": {"name": "r²SCAN, from the harmonic vibrations at Γ and the Born charges", "program": "dft", "known_error": "In our tests of r²SCAN on 200 measured infrared and Raman lines of 41 crystals, half of the frequencies were within 1.6% and nine in ten within 7%, soft ones worst, but no intensity was compared with a measurement."}, "notes": ["By symmetry, the optical modes are A1g + Eg + T2g, seen in Raman spectra alone; 3T1u, seen in infrared spectra alone; and T1g + T2u, seen in neither.", "Only a few kinds of bond are examined in naming a mode's motion, so it may also stretch others.", "The lines are at their harmonic, transverse frequencies, and a negative one is imaginary. Stability away from Γ wasn't calculated. Intensities are areas, averaged over directions and for a mole of the formula as it's written. A relative one has the largest as 100, and is null where symmetry forbids the line. Only the main shares of the kinetic energy are given.", "The remaining notes are on the crystal's structure and ground state.", "r²SCAN puts Cu's and Ag's filled d levels too high, so such a compound's gap is typically 1 to 2 eV too narrow, and can close."], "caution": "Some of these results are doubtful; see the notes after them.", "structure": {"cell": {"a": 7.663}, "sites": [["Cu", "4a", 0, 0, 0], ["P", "4b", 0.5, 0.5, 0.5], ["F", "24e", 0.2886, 0, 0]], "relaxed_in": "r²SCAN", "starting_structure": "a calculated one from the Alexandria database"}, "values": {"infrared_active_lines": 3, "strongest_line_cm-1": null, "as_calculated_for_the_unstable_structure": {"strongest_line_cm-1": 776, "its_intensity_km_per_mol": 2331, "total_intensity_km_per_mol": 2670, "highest_polar_longitudinal_frequency_cm-1": 882, "lines": [{"frequency_cm-1": -61, "symmetry": "T1g", "relative_intensity": null, "raman_active": false, "kinetic_energy": "F 100%", "motion": "turns PF₆ groups"}, {"frequency_cm-1": 111, "symmetry": "T1u", "relative_intensity": 9, "raman_active": false, "kinetic_energy": "Cu 69%, F 28%", "motion": "stretches Cu–F"}, {"frequency_cm-1": 286, "symmetry": "T2u", "relative_intensity": null, "raman_active": false, "kinetic_energy": "F 100%", "motion": "bends PF₆ groups"}, {"frequency_cm-1": 443, "symmetry": "T2g", "relative_intensity": null, "raman_active": true, "kinetic_energy": "F 100%", "motion": "bends PF₆ groups"}, {"frequency_cm-1": 506, "symmetry": "Eg", "relative_intensity": null, "raman_active": true, "kinetic_energy": "F 100%", "motion": "stretches P–F antisymmetrically"}, {"frequency_cm-1": 535, "symmetry": "T1u", "relative_intensity": 6, "raman_active": false, "kinetic_energy": "F 78%, P 22%", "motion": "bends PF₆ groups"}, {"frequency_cm-1": 707, "symmetry": "A1g", "relative_intensity": null, "raman_active": true, "kinetic_energy": "F 100%", "motion": "stretches P–F symmetrically"}, {"frequency_cm-1": 776, "symmetry": "T1u", "relative_intensity": 100, "raman_active": false, "kinetic_energy": "P 60%, F 40%", "motion": "stretches P–F antisymmetrically"}]}}, "ground_state": {"method": "r²SCAN", "program": "dft", "energy_above_hull_meV_per_atom": 106, "magnetic_order": "none"}, "notes_on_the_results": {"notes": ["No line or strength counts as a value, since the structure is unstable.", "The Born charges, as means over directions and each element's atoms, are 1.35 for Cu, 4.15 for P and −0.92 for F. A line's dipole needn't follow from the mean Born charges, since their principal values run from −1.55 to −0.60 for F. A flat surface's strongest phonon polariton, at which the permittivity is −1, lies at 848 cm⁻¹.", "An imaginary frequency means that in r²SCAN the crystal would distort along that vibration. Moving the atoms along the vibration at 61i cm⁻¹ would lower the space group to I4/m, R-3 or C2/m, or further, depending on how its components are combined."]}, "run_times": {"this_property": ["r²SCAN DFPT Γ-point phonons, permittivity and Born charges with their ground state (8 atoms, 6×6×6 k-mesh, further k-points of its own for the field's response): 24 s on 16 vCPUs (Intel Xeon)."]}}